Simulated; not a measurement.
{"formula": "AuGe5Se4", "space_group": "I4/mmm", "property": "Mössbauer parameters", "of": {"nucleus": "197Au"}, "method": {"name": "r²SCAN", "program": "dft", "known_error": "Those of linear gold(I) were 11 to 38% too small, and those of square-planar gold(III) up to 1.9 mm/s off, most of all where the measured one is near zero."}, "notes": ["Spin–orbit coupling is left out, which can move the gradients at and beside Au. In our tests it moved some heavy elements' by next to nothing, and Bi's in Bi₂Se₃ by over half.", "The line was fitted to shifts from −1.47 to +2.45 mm/s, so one outside that range may be further off."], "values": {"sites": {"Au": {"isomer_shift_mm_per_s": null, "quadrupole_splitting_mm_per_s": -0.24}}}, "structure": {"cell": {"a": 3.918, "c": 27.746}, "sites": [["Au", "2a", 0, 0, 0], ["Ge", "2b", 0, 0, 0.5], ["Ge", "4e", 0, 0, 0.0956], ["Ge", "4e", 0, 0, 0.2999], ["Se", "4e", 0, 0, 0.1989], ["Se", "4e", 0, 0, 0.3982]], "relaxed_in": "r²SCAN", "starting_structure": "a calculated one from the Alexandria database"}, "ground_state": {"method": "r²SCAN", "program": "dft", "energy_above_hull_meV_per_atom": 125, "magnetic_order": "none"}, "notes_on_the_results": {"notes": ["The parameters are for atoms at rest. Velocities are for the γ ray of 77.3 keV. The splitting has the sign of eQVzz, for the ground level's tabulated quadrupole moment Q of +547 mb (Stone, IAEA, INDC(NDS)-0833, 2021).", "At Au the isomer shift comes out as +4.34 mm/s.", "At Au, a coarser mesh of k-points changes the quadrupole splitting by 0.09 mm/s.", "So its gradient, in 10²¹ V/m², isn't given as a value: Vzz = −2.25 along c (towards a neighbouring Ge) and η = 0.", "By Löwdin's projections in the DFT code, Au's d orbitals hold 9.57 electrons, and dxy + dx²−y² − (dxz + dyz)/2 − dz² is +0.02, with z along the axis of Vzz. These counts move charge from anions to cations, so they compare only between sites with like neighbours, and to about 0.03 electron. A positive imbalance makes Vzz more positive, but uneven p orbitals, which aren't counted, often outweigh it.", "The isomer shift is against a source in Pt, from the density at the nucleus by a straight line that is fitted to the measured shifts of 12 sites. It misses those by nearly a fifth of their range, so the shift isn't given as a value."]}, "run_times": {"this_property": ["r²SCAN single point with electric field gradients (10 atoms, 2,048 k-points): 2.2 min on 4 vCPUs (Intel Xeon).", "r²SCAN single point with electric field gradients on a coarser k-mesh as a check (10 atoms, 1,024 k-points): 43 s on 4 vCPUs (Intel Xeon).", "r²SCAN single point (10 atoms, 400 k-points): 29 s on 4 vCPUs (AMD EPYC).", "Together these used 14 vCPU-minutes."]}}